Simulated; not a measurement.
{"formula": "MgB4", "space_group": "Pnma", "property": "point defect", "of": {"defect": "Mg vacancy"}, "method": {"name": "r²SCAN supercell at one k-point, searched from several starting structures in PBEsol, corrected for its size, and set against HSE06's band edges", "program": "VASP 6.6.1, with our DFT code for the band edges and the permittivity, and pydefect 0.10.1 for the correction", "known_error": "This sort of defect wasn't checked systematically, but donors' levels deeper than 0.1 eV were 0.4 eV from measured ones on average, and anion vacancies' 0.6 eV; formation energies were 0.5 eV off for Schottky and Frenkel pairs, nearly all in halides, and a like calculation of neutral oxygen vacancies was 0.8 eV off."}, "notes": ["Charges from +2 to −2 were calculated, in a supercell of 120 atoms whose images lie 10.2 Å apart. There, at one k-point, VASP relaxed eight defect structures with PBEsol, and then, with r²SCAN, the best at each charge that the defect held. A relaxation stops, often at its first step in the second functional, once it is predicted to gain under 4 meV more in the first or 8 meV in the second, and that gain is counted. One that runs out of steps may have up to 50 meV left. The size correction (after Kumagai and Oba) uses a static permittivity of 11 to 37 by axis."], "caution": "Some of these results are doubtful; see the notes after them.", "values": {"host_band_gap_eV": 0.67, "stable_charges": [-1, -2], "further_charges_may_be_stable": true, "transition_levels": [{"charges": "-1/-2", "above_valence_band_eV": null, "below_conduction_band_eV": null}], "formation_energy_with_fermi_level_at_valence_band_top_eV": {"-1": null, "-2": 0.98}, "formation_energy_with_fermi_level_in_mid_gap_eV": 0.31, "growth_for_these_energies": {"favours_the_defect": "most", "chemical_potentials_from_elements_at_0_K_eV": {"Mg": -0.33}, "in_equilibrium_with": ["solid MgB₇ from the Materials Project"]}, "opposite_growth": {"chemical_potentials_from_elements_at_0_K_eV": {"Mg": -0.22}, "in_equilibrium_with": ["solid MgB₂ from the Materials Project"], "adds_to_formation_energy_eV": 0.11}}, "structure": {"cell": {"a": 5.483, "b": 4.38, "c": 7.398}, "sites": [["Mg", "4c", 0.043, 0.25, 0.1386], ["B", "4c", 0.0521, 0.25, 0.6478], ["B", "4c", 0.2214, 0.25, 0.8477], ["B", "8d", 0.1328, 0.0581, 0.4372]], "relaxed_in": "r²SCAN", "starting_structure": "a measured one from the Crystallography Open Database"}, "ground_state": {"method": "r²SCAN", "program": "our DFT code", "energy_above_hull_meV_per_atom": 0, "magnetic_order": "none"}, "notes_on_the_results": {"notes": ["Aligned by the mean electrostatic potential, HSE06's valence-band top lies 0.21 eV below r²SCAN's, and its conduction-band bottom 0.01 eV above r²SCAN's, whose gap is 0.45 eV with the supercell's settings. Unless it is said below, a deep level stays put while those edges move, so its depth changes by that edge's shift.", "The level (−1/−2) isn't settled: at a charge of −1, its hole might trap itself in so polar a crystal, and no distortion that would trap it was calculated. It isn't known whether the defect can turn positive.", "At a charge of −2, its 11 nearest B (at first 2.36 to 2.75 Å away) move by under 0.05 Å on average.", "These further numbers aren't settled. With a calculated band mass of 0.27 free-electron masses, a hydrogen-like model would bind the hole at a charge of −1 by roughly 0.039 eV.", "Whether a charge more positive than −1 is stable isn't known, since that turns on an energy that this method can't give.", "These numbers aren't settled, and are only for information. With the Fermi level at the valence-band top, the formation energy came out at 0.93 eV or less at a charge of 0 and 0.94 eV or less at −1. A bound isn't a run's energy, but that of the next charge with a weakly bound carrier added.", "With the Fermi level less than 0.18 eV below the conduction-band bottom its energy is below zero, so it would form until it had pushed the Fermi level back.", "The remaining notes are on the crystal's structure and ground state.", "In r²SCAN, a gap as narrow as this crystal's is often half the real one, or less."]}, "run_times": {"this_property": ["Our DFT code, r²SCAN single point (20 atoms, 48 k-points): 4 s on 4 vCPUs (AMD EPYC).", "Our DFT code, HSE06 single point with band energies (20 atoms, 108 k-points, bands at 3 k-points): 43 s on 16 vCPUs (AMD EPYC).", "Our DFT code, r²SCAN single point with band energies (20 atoms, 96 k-points, bands at 4 k-points): 9 s on 4 vCPUs (Intel Xeon).", "Our DFT code, r²SCAN DFPT Γ-point phonons, permittivity and Born charges with their ground state (20 atoms, 120 k-points, 1,568-point k-mesh for the field's response in a reduced basis): 3.5 min on 16 vCPUs (AMD EPYC).", "pydefect, finite-size charge corrections, 7 runs: 2 s each on 4 vCPUs, summing to 14 s.", "Its runs, timed or not, include those on the perfect crystal, and any on an element, but not those behind its hull of competing phases."]}}